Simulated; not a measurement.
{"formula": "Rb5US6", "space_group": "C2/m", "property": "relaxed structure and formation energy", "method": {"name": "r²SCAN+rVV10", "program": "dft", "known_error": "On compounds of Pa to Cm in our tests, with or without rVV10, it missed over 50 measured formation enthalpies by 0.07 to 0.08 eV per atom and 147 volumes by 2.2% on average. Its competing phases and elements may have used any of our builds. Put on one zero, their energies agreed within 0.13 meV per atom in nine of ten, but about one magnetic run in fifty ended in another state."}, "notes": ["A learned potential took the relaxation's first steps, and DFT finished it. No distortion of lower symmetry was looked for, except any that an order of spins or orbitals brings, so the crystal may be unstable against one.", "The values with spin–orbit coupling rest on a further run, with no atom moved and the spins started along c. All the others leave it out. With Pa to Cm we haven't tested the coupling's effect on the formation energy against measurement, and it can differ much between functionals and between programs.", "The hull is built from a list of measured and predicted phases of these elements, in the same method. Most of those were relaxed by a learned potential and then loosely by DFT, which in a few left the potential's cell as it was.", "In our tests the cohesive energies of Th to Cm missed by up to 1 eV per atom.", "The states at the Fermi level are averaged over about 0.1 eV.", "A label such as Rb1 counts that element's sites, in the structure's order.", "The formation energy is relative to bcc Rb, α-U and orthorhombic S₈.", "Our list of phases has no other structure of this formula, so none was compared.", "Uranium has no stable isotope, so this crystal is radioactive.", "r²SCAN+rVV10 can give a metal moments that are too large, or that the real one lacks, and can choose the wrong order."], "values": {"formation_energy_eV_per_atom": -1.368, "energy_above_hull_meV_per_atom": 70, "cohesive_energy_eV_per_atom": 3.75, "band_gap_eV": 0.0, "states_at_fermi_level_per_eV_per_atom": 0.76, "unenhanced_sommerfeld_coefficient_mJ_per_K2_per_mol_of_atoms": 1.8, "density_g_per_cm3": 3.68, "volume_Å3_per_atom": 32.29, "magnetic_order": "ferromagnetic", "kind_of_order_is_decided_in_this_method": true, "net_moment_μB_per_formula_unit": 1.0, "formation_energy_with_spin_orbit_eV_per_atom": -1.383, "band_gap_with_spin_orbit_eV": 0.0, "states_at_fermi_level_with_spin_orbit_per_eV_per_atom": 0.76, "dimensions_of_bonding": 3, "is_polar": false, "nearest_neighbours_Å": {"U–S": 2.56, "Rb–S": 3.22}, "neighbours": {"Rb1": "6 S (4 at 3.22 and 2 at 3.86 Å) [RbS₆ octahedron, uneven bonds, angles 69 to 111°]", "Rb2": "6 S (2 at 3.26, 2 at 3.31 and 2 at 3.63 Å) [RbS₆ octahedron, uneven bonds, angles 67 to 101°]", "Rb3": "6 S (2 at 3.28, 2 at 3.29 and 2 at 3.30 Å)", "U": "6 S (2 at 2.56 and 4 at 2.57 Å) [US₆ octahedron]", "S1": "1 U at 2.56 Å and 5 Rb (2 at 3.30, 2 at 3.31 and 1 at 3.86 Å)", "S2": "1 U at 2.57 Å and 5 Rb at 3.22 to 3.63 Å"}, "lowest_mixture_of_other_formulas": [{"formula": "Rb6US6", "space_group": "R-3", "share_of_atoms": 0.433, "formation_energy_eV_per_atom": -1.462, "structure_is_by_analogy": true}, {"formula": "Rb3US4", "space_group": "P2/c", "share_of_atoms": 0.4, "formation_energy_eV_per_atom": -1.603, "structure_is_from": "Alexandria"}, {"formula": "Rb2S3", "space_group": "Cmc2_1", "share_of_atoms": 0.167, "formation_energy_eV_per_atom": -0.976, "structure_is_from": "the Materials Project"}], "energy_above_that_mixture_meV_per_atom": 70}, "structure": {"cell": {"a": 7.958, "b": 13.545, "c": 7.667, "beta": 110.32}, "sites": [["Rb", "2a", 0, 0, 0], ["Rb", "4g", 0, 0.3181, 0], ["Rb", "4h", 0, 0.164, 0.5], ["U", "2d", 0, 0.5, 0.5], ["S", "4i", 0.3116, 0, 0.7107], ["S", "8j", 0.2019, 0.3654, 0.7049]], "relaxed_in": "r²SCAN+rVV10", "before_relaxation": {"source": "a calculated one from the Alexandria database", "space_group": "C2/m", "cell": {"a": 8.071, "b": 13.843, "c": 7.893, "beta": 110.59}, "sites": [["Rb", "2a", 0, 0, 0], ["Rb", "4g", 0, 0.3287, 0], ["Rb", "4h", 0, 0.1662, 0.5], ["U", "2d", 0, 0.5, 0.5], ["S", "4i", 0.3082, 0, 0.6992], ["S", "8j", 0.1992, 0.368, 0.7043]]}}, "notes_on_the_results": {"notes": ["The relaxed crystal is itself among the listed phases, one from Alexandria.", "Its Fermi level lies about 0.2 eV below a gap of about 1.1 eV, with 1 hole between them for every 12 atoms."]}, "run_times": {"relaxation_and_ground_state": ["The learned potential PET-OMat, first guess at the structure, which DFT may not use (12 atoms): 10 s on 4 vCPUs (AMD EPYC).", "r²SCAN+rVV10 single point (12 atoms, 3×3×3 k-mesh, spin-polarised): 33 s on 4 vCPUs (Intel Xeon).", "r²SCAN+rVV10 single point, 18 runs: from 4 s (12 atoms, 5×5×5 k-mesh, light settings) to 5.0 min (48 atoms, 84 k-points, spin-polarised) on 16 vCPUs, summing to 13 min.", "r²SCAN+rVV10 relaxation (12 atoms, 5×5×5 k-mesh, spin-polarised, 6 steps): 2.1 min on 16 vCPUs (AMD EPYC).", "r²SCAN+rVV10 single point with band energies, 3 runs (12 atoms, 336 k-points, spin-polarised): from 22 s (bands at 10 k-points) to 42 s (bands at 185 k-points) on 16 vCPUs (Intel Xeon), summing to 88 s.", "r²SCAN+rVV10 single point with density of states (12 atoms, 60 k-points, 480-point k-mesh for the density of states, spin-polarised): 14 s on 16 vCPUs (AMD EPYC).", "r²SCAN+rVV10+SOC single point with density of states (12 atoms, 60 k-points, 480-point k-mesh for the density of states): 93 s on 16 vCPUs (Intel Xeon).", "Together these used 5.0 vCPU-hours."]}}